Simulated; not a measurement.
{"formula": "Y2FeSn2", "space_group": "C2/m", "property": "Bader charges", "method": {"name": "r²SCAN, with Bader's analysis of the density", "program": "our DFT code", "known_error": "In our tests on over 100 crystals, our DFT code's and VASP's mean charges of an element differed by 0.01 e in the median, and by about 0.3 e at most, in perchlorates, where our DFT code's match a calculation with all the electrons."}, "notes": ["Sites are numbered by element in the order of the structure's list, and are given only where an element's atoms differ by 0.05 e or more.", "A Bader charge is not an oxidation state: in a salt it's usually smaller, and in an alloy it also counts how the atoms share the space.", "Our own script averages the atoms' charges, and gives any maximum of the density on a bond between two like atoms of a non-metal or metalloid to those atoms.", "Electrons between the atoms, as in an electride, count as an atom's unless the density has a maximum there.", "The values leave out spin–orbit coupling.", "The remaining notes are on the crystal's structure and ground state.", "r²SCAN puts the magnetic metals Cr, Fe and Co too low in energy beside many of their compounds, so one that has been made can seem unstable, most of all where that element is among its competing phases.", "r²SCAN can give a metal moments that are too large, or that the real one lacks, and can choose the wrong order."], "caution": "The crystal's structure or ground state is in some doubt; see the notes after the results.", "values": {"mean_charges_e": {"Y": 1.56, "Fe": -0.38, "Sn": -1.37}, "charges_of_unlike_sites_e": {"Sn1": -1.1, "Sn2": -1.65}, "mean_basin_volumes_Å3": {"Y": 17.9, "Fe": 19.2, "Sn": 33.0}}, "structure": {"cell": {"a": 11.165, "b": 4.488, "c": 10.927, "beta": 117.89}, "sites": [["Y", "4i", -0.0077, 0, 0.1659], ["Y", "4i", 0.184, 0, 0.6073], ["Fe", "4i", 0.2847, 0, 0.1437], ["Sn", "4i", 0.3453, 0, 0.9297], ["Sn", "4i", 0.4773, 0, 0.624]], "relaxed_in": "r²SCAN", "starting_structure": "a guess, made by putting other elements into a known structure and scaling its cell"}, "ground_state": {"method": "r²SCAN", "program": "our DFT code", "energy_above_hull_meV_per_atom": 117, "magnetic_order": "antiferromagnetic"}, "notes_on_the_results": {"notes": ["The remaining notes are on the crystal's structure and ground state.", "In its magnetic order, a distortion shifts atoms by up to 0.02 Å, which is averaged out in the structure that is given."]}, "run_times": {"this_property": ["Our DFT code, r²SCAN single point with Bader charges (40 atoms, 144 k-points, spin-polarised): 5.8 min on 16 vCPUs (AMD EPYC)."]}}